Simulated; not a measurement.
{"formula": "Ag3(SeO4)F", "space_group": "P-43m", "property": "electric field gradients and quadrupole couplings", "method": {"name": "r²SCAN", "program": "dft", "known_error": "In our tests on 74 crystals, 83 quadrupole couplings of various elements lay typically 10% from the measured ones, and within 25% four times in five, though small ones can be far off."}, "notes": ["The gradients are for atoms at rest. Vzz is the tensor's principal value of largest size. A coupling is the size of eQVzz/h, for the isotope's tabulated quadrupole moment Q (Stone, IAEA, INDC(NDS)-0833, 2021).", "The remaining notes are on the crystal's structure and ground state.", "r²SCAN puts Cu's and Ag's filled d levels too high, so such a compound's gap is typically 0.8 to 1.5 eV too narrow, and can close."], "structure": {"cell": {"a": 5.101}, "sites": [["Ag", "3c", 0, 0.5, 0.5], ["Se", "1a", 0, 0, 0], ["O", "4e", 0.1874, 0.1874, 0.1874], ["F", "1b", 0.5, 0.5, 0.5]], "relaxed_in": "r²SCAN", "starting_structure": "a calculated one, made by putting other elements into a structure from the Materials Project or the Crystallography Open Database and relaxing it with the learned potential PET-OMat"}, "values": {"sites": {"Ag": {"Vzz_1e21_V_per_m2": -0.46, "asymmetry": 0.0}, "Se": {"Vzz_1e21_V_per_m2": 0.0}, "O": {"Vzz_1e21_V_per_m2": 16.8, "asymmetry": 0.0, "Vzz_axis": "along ⟨111⟩ (towards a neighbouring Se)", "isotope": "17O", "quadrupole_coupling_size_MHz": 10.4, "highest_NQR_line_MHz": 3.11}, "F": {"Vzz_1e21_V_per_m2": 0.0}}}, "ground_state": {"method": "r²SCAN", "program": "dft", "energy_above_hull_meV_per_atom": 18, "magnetic_order": "none"}, "notes_on_the_results": {"notes": ["Among the atoms of O, Vzz lies along 4 different directions.", "By Löwdin's projections, O's p orbital along the axis of Vzz holds 1.38 electrons, and the two across it 1.81 each on average. These counts move charge from anions to cations, so they compare only between sites with like neighbours, and to about 0.03 electron. In our tests such counts followed large changes of a gradient, but not always those of about 10%."]}, "run_times": {"this_property": ["r²SCAN single point with electric field gradients (9 atoms, 250 k-points): 11 s on 4 vCPUs (AMD EPYC).", "r²SCAN single point (9 atoms, 250 k-points): 14 s on 4 vCPUs (AMD EPYC).", "Together these used 1.7 vCPU-minutes."]}}